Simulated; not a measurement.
{"formula": "Ba3CeMgS6", "space_group": "R-3c", "property": "band gap", "method": {"name": "HSE06, without phonons or spin–orbit coupling, but for the values that name the coupling", "program": "dft", "known_error": "In our three tests on gaps that end in an empty f level, HSE06 without spin–orbit coupling lay 0 to 1.1 eV above the measured optical gap."}, "notes": ["The change that spin–orbit coupling makes to the gap is from HSE06 made self-consistent with it.", "Coordinates of k are in the reciprocal axes of the conventional cell.", "The remaining notes are on the crystal's structure and ground state.", "r²SCAN leaves the 4f electron of trivalent Ce at the Fermi level, which can make an insulator a metal. A partly filled 4f shell has several states in r²SCAN, and a calculation can end in one that is up to 0.1 eV per atom above the lowest."], "caution": "The crystal's structure or ground state is in some doubt; see the notes after the results.", "structure": {"cell": {"a": 12.06, "c": 13.725}, "sites": [["Ba", "18e", 0.3797, 0, 0.25], ["Ce", "6a", 0, 0, 0.25], ["Mg", "6b", 0, 0, 0], ["S", "36f", 0.0257, 0.1812, 0.3829]], "relaxed_in": "r²SCAN+rVV10", "starting_structure": "a guess, made by putting other elements into another crystal's structure, and relaxing or resizing it with learned potentials"}, "values": {"band_gap_eV": 2.21, "gap_type": "direct", "valence_top_at": "zone-boundary point k = (0.5, 0.5, 0)", "conduction_bottom_at": "zone-boundary point k = (0.5, 0.5, 0)", "least_direct_gap_eV": 2.21, "band_gap_with_spin_orbit_eV": 2.07, "least_direct_gap_with_spin_orbit_eV": 2.07}, "ground_state": {"method": "r²SCAN+rVV10", "program": "dft", "energy_above_hull_meV_per_atom": 0, "band_gap_eV": 1.19, "magnetic_order": "none"}, "notes_on_the_results": {"notes": ["The remaining notes are on the crystal's structure and ground state.", "Its Ce comes out tetravalent, with no moment, which is doubtful in a compound without N, O, F or Cl: in our tests Ce was trivalent in all 30 such compounds that had a gap and a measured structure, though most of their formulas ask for that. So the real crystal, if it exists, may have moments on Ce, and then a narrower gap or none, whatever the method's usual error."]}, "run_times": {"this_property": ["HSE06 single point with band energies (22 atoms, 32 k-points, bands at 2 k-points): 4.2 min on 32 vCPUs (Intel Xeon).", "HSE06 single point with band energies (22 atoms, 2×2×2 k-mesh, bands at 2 k-points): 62 s on 16 vCPUs (AMD EPYC).", "r²SCAN+SOC single point with band energies (22 atoms, 3×3×3 k-mesh, with a search for the band edges over many further k-points): 27 s on 16 vCPUs (Intel Xeon).", "HSE06+SOC single point with band energies (22 atoms, 2×2×2 k-mesh, bands at 2 k-points): 7.3 min on 32 vCPUs (Intel Xeon).", "r²SCAN single point, 2 runs (22 atoms): 17 s (3×3×3 k-mesh) and 32 s (80 k-points) on 4 vCPUs (Intel Xeon).", "r²SCAN single point with band energies, 2 runs (22 atoms, 3×3×3 k-mesh): 16 s (bands at 28 k-points) and 16 s (bands at 13 k-points) on 16 vCPUs (Intel Xeon).", "Together these used 6.7 vCPU-hours."]}}